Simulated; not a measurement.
{"formula": "HfZrTiNi2Pd2As4", "space_group": "Pm", "property": "relaxed structure and formation energy", "method": {"name": "r²SCAN", "program": "dft", "known_error": "On compounds other than oxides and halides in our tests, it missed measured formation enthalpies by 0.06 eV per atom and volumes by 1.6% on average. Its competing phases and elements may have used any of our builds. Put on one zero, their energies agreed within 0.13 meV per atom in nine of ten, but about one magnetic run in fifty ended in another state."}, "notes": ["A learned potential took the relaxation's first steps, and DFT finished it. No distortion of lower symmetry was looked for, except any that an order of spins or orbitals brings, so the crystal may be unstable against one.", "The values with spin–orbit coupling rest on a further run, with no atom moved. All the others leave it out.", "The hull is built from a list of measured and predicted phases of these elements, in the same method. Most of those were relaxed by a learned potential and then loosely by DFT, which in a few left the potential's cell as it was.", "In our tests the cohesive energies of 22 transition metals missed by 0.4 eV per atom on average, and a compound carries its elements' errors in proportion.", "The states at the Fermi level are averaged over about 0.1 eV.", "A label such as Ni1 counts that element's sites, in the structure's order.", "The formation energy is relative to hcp Hf, ω-Zr (lower in r²SCAN than its usual form), ω-Ti (lower in r²SCAN than its usual form), ferromagnetic fcc Ni, fcc Pd (ferromagnetic in r²SCAN, unlike the real metal; the moments lower that metal by about 10 meV per Pd atom) and black As (not its usual form).", "Our list of phases has no other structure of this formula, so none was compared."], "structure": {"cell": {"a": 6.384, "b": 3.791, "c": 7.477, "beta": 91.56}, "sites": [["Hf", "1a", 0, 0, 0], ["Zr", "1b", 0.0717, 0.5, 0.3711], ["Ti", "1b", 0.571, 0.5, 0.5026], ["Ni", "1a", 0.3933, 0, 0.2447], ["Ni", "1b", 0.6798, 0.5, 0.1279], ["Pd", "1a", 0.8865, 0, 0.6267], ["Pd", "1b", 0.1733, 0.5, 0.7543], ["As", "1a", 0.3118, 0, 0.5569], ["As", "1a", 0.763, 0, 0.3021], ["As", "1b", 0.3076, 0.5, 0.0703], ["As", "1b", 0.7412, 0.5, 0.8186]], "relaxed_in": "r²SCAN", "before_relaxation": {"source": "a calculated one from the Open Quantum Materials Database", "space_group": "Pm", "cell": {"a": 6.383, "b": 3.819, "c": 7.526, "beta": 91.25}, "sites": [["Hf", "1a", 0, 0, 0], ["Zr", "1b", 0.0719, 0.5, 0.3712], ["Ti", "1b", 0.5703, 0.5, 0.5006], ["Ni", "1a", 0.3914, 0, 0.244], ["Ni", "1b", 0.6812, 0.5, 0.1278], ["Pd", "1a", 0.8848, 0, 0.6299], ["Pd", "1b", 0.1761, 0.5, 0.7542], ["As", "1a", 0.3112, 0, 0.5579], ["As", "1a", 0.7637, 0, 0.304], ["As", "1b", 0.3072, 0.5, 0.0692], ["As", "1b", 0.7356, 0.5, 0.8176]]}}, "values": {"formation_energy_eV_per_atom": -0.822, "energy_above_hull_meV_per_atom": 20, "cohesive_energy_eV_per_atom": 4.98, "band_gap_eV": 0.0, "states_at_fermi_level_per_eV_per_atom": 0.13, "unenhanced_sommerfeld_coefficient_mJ_per_K2_per_mol_of_atoms": 0.31, "density_g_per_cm3": 8.7, "volume_Å3_per_atom": 16.44, "magnetic_order": "none", "formation_energy_with_spin_orbit_eV_per_atom": -0.821, "band_gap_with_spin_orbit_eV": 0.0, "states_at_fermi_level_with_spin_orbit_per_eV_per_atom": 0.13, "dimensions_of_bonding": 3, "is_polar": true, "nearest_neighbours_Å": {"Ni–As": 2.35, "Pd–As": 2.49, "Ti–As": 2.56, "Zr–As": 2.74, "Hf–As": 2.75}, "neighbours": {"Hf": "5 As (1 at 2.75, 2 at 2.77 and 2 at 2.84 Å), 3 Pd (1 at 2.86 and 2 at 2.88 Å), 3 Ni (2 at 2.97 and 1 at 3.07 Å) and 2 Zr at 3.38 Å", "Zr": "5 As (1 at 2.74, 2 at 2.77 and 2 at 2.78 Å), 3 Pd (1 at 2.92 and 2 at 2.96 Å), 3 Ni (2 at 2.97 and 1 at 3.05 Å), 2 Ti at 3.31 and 3.37 Å and 2 Hf at 3.38 Å", "Ti": "5 As (2 at 2.56, 1 at 2.57 and 2 at 2.73 Å), 3 Pd (2 at 2.90 and 1 at 3.20 Å), 3 Ni (1 at 2.90 and 2 at 2.91 Å) and 2 Zr at 3.31 and 3.37 Å [1 more As at 3.60 Å]", "Ni1": "4 As (2 at 2.36, 1 at 2.39 and 1 at 2.41 Å), 2 Ni at 2.79 Å, 2 Ti at 2.91 Å, 2 Zr at 2.97 Å and 1 Hf at 3.07 Å", "Ni2": "4 As (2 at 2.35, 1 at 2.36 and 1 at 2.40 Å), 2 Ni at 2.79 Å, 1 Ti at 2.90 Å, 2 Hf at 2.97 Å and 1 Zr at 3.05 Å", "Pd1": "4 As (1 at 2.53, 2 at 2.57 and 1 at 2.78 Å), 2 Pd at 2.79 Å, 1 Hf at 2.86 Å, 2 Ti at 2.90 Å and 2 Zr at 2.96 Å [PdAs₄ tetrahedron, angles 95 to 118°]", "Pd2": "4 As (1 at 2.49, 2 at 2.57 and 1 at 2.81 Å), 2 Pd at 2.79 Å, 2 Hf at 2.88 Å, 1 Zr at 2.92 Å and 1 Ti at 3.20 Å [PdAs₄ tetrahedron, uneven bonds, angles 95 to 117°]", "As1": "1 Ni at 2.41 Å, 2 Ti at 2.56 Å, 3 Pd (2 at 2.57 and 1 at 2.78 Å) and 2 Zr at 2.78 Å", "As2": "3 Ni (2 at 2.35 and 1 at 2.39 Å), 1 Pd at 2.53 Å, 2 Ti at 2.73 Å, 1 Hf at 2.75 Å and 2 Zr at 2.77 Å", "As3": "3 Ni (2 at 2.36 and 1 at 2.40 Å), 1 Pd at 2.49 Å, 1 Zr at 2.74 Å and 2 Hf at 2.77 Å", "As4": "1 Ni at 2.36 Å, 3 Pd (2 at 2.57 and 1 at 2.81 Å), 1 Ti at 2.57 Å and 2 Hf at 2.84 Å"}, "shortest_distances_of_other_pairs_Å": {"Hf–Hf": 3.79, "Zr–Zr": 3.79, "Ti–Ti": 3.79}, "lowest_mixture_of_other_formulas": [{"formula": "Ti3Ni4As4", "space_group": "Pm", "share_of_atoms": 0.333, "formation_energy_eV_per_atom": -0.76, "structure_is_from": "OQMD"}, {"formula": "Hf3Pd4As4", "space_group": "Pm", "share_of_atoms": 0.323, "formation_energy_eV_per_atom": -0.847, "structure_is_from": "OQMD"}, {"formula": "Zr2Ni3As3", "space_group": "Pnma", "share_of_atoms": 0.162, "formation_energy_eV_per_atom": -0.861, "structure_is_from": "OQMD"}, {"formula": "Zr3Pd4As4", "space_group": "Pm", "share_of_atoms": 0.153, "formation_energy_eV_per_atom": -0.934, "structure_is_from": "OQMD"}, {"formula": "ZrAs", "space_group": "P6_3/mmc", "share_of_atoms": 0.017, "formation_energy_eV_per_atom": -1.332, "structure_is_from": "the Materials Project"}, {"formula": "HfPd3", "space_group": "P6_3/mmc", "share_of_atoms": 0.011, "formation_energy_eV_per_atom": -0.881, "structure_is_from": "the Materials Project"}], "energy_above_that_mixture_meV_per_atom": 20}, "notes_on_the_results": {"notes": ["Through its 5 As, Hf shares edges with 2 Hf, 2 Zr, 3 Ni and 3 Pd, and corners with 4 Ti, 5 Ni and 3 Pd. Through its 5 As, Zr shares edges with 2 Hf, 2 Zr, 2 Ti, 3 Ni and 3 Pd, and corners with 4 Ti, 5 Ni and 3 Pd. Through its 5 As, Ti shares edges with 2 Zr, 2 Ti, 3 Ni and 3 Pd, and corners with 4 Hf, 4 Zr, 3 Ni and 5 Pd. Through its 4 As, Ni1 shares edges with 1 Hf, 2 Zr, 2 Ti and 2 Ni, and corners with 3 Hf, 2 Zr, 2 Ni (Ni–As–Ni 107°) and 6 Pd. Through its 4 As, Ni2 shares edges with 2 Hf, 1 Zr, 1 Ti and 2 Ni, and corners with 2 Hf, 3 Zr, 3 Ti, 2 Ni (Ni–As–Ni 107°) and 6 Pd. Through its 4 As, Pd1 shares edges with 1 Hf, 2 Zr, 2 Ti and 2 Pd, and corners with 3 Hf, 2 Ti, 6 Ni and 2 Pd (Pd–As–Pd 95°). Through its 4 As, Pd2 shares edges with 2 Hf, 1 Zr, 1 Ti and 2 Pd, and corners with 3 Zr, 3 Ti, 6 Ni and 2 Pd (Pd–As–Pd 95°).", "No lower state came from starting with parallel or opposed spins.", "It has no gap, as the valence and conduction bands overlap, by at least 0.37 eV.", "With spin–orbit coupling it has no gap, as the valence and conduction bands overlap by at least 0.34 eV. Without it there is none, as they overlap by at least 0.37 eV. The two overlaps come from different k-points, so a change in them needn't all be the coupling's."]}, "run_times": {"relaxation_and_ground_state": ["The learned potential PET-OMat, first guess at the structure, which DFT may not use (11 atoms): 11 s on 4 vCPUs (AMD EPYC).", "r²SCAN single point, 4 runs (11 atoms): from 22 s (192 k-points, light settings) to 30 s (54 k-points, spin-polarised) on 4 vCPUs (AMD EPYC), summing to 99 s.", "r²SCAN single point, 8 runs: from 13 s (11 atoms, 192 k-points, spin-polarised, light settings) to 47 s (22 atoms, 96 k-points, spin-polarised, light settings) on 16 vCPUs, summing to 3.6 min.", "r²SCAN relaxation (11 atoms, 210 k-points, 6 steps): 31 s on 16 vCPUs (AMD EPYC).", "r²SCAN single point with band energies, 2 runs (11 atoms, 240 k-points): 37 s (bands at 347 k-points) and 74 s (bands at 1,147 k-points) on 16 vCPUs (AMD EPYC).", "r²SCAN single point with band energies (11 atoms, 240 k-points, bands at 20 k-points): 44 s on 4 vCPUs (AMD EPYC).", "r²SCAN single point with density of states (11 atoms, 96 k-points, 768-point k-mesh for the density of states): 24 s on 16 vCPUs (AMD EPYC).", "r²SCAN+SOC single point with density of states (11 atoms, 96 k-points, 768-point k-mesh for the density of states): 78 s on 16 vCPUs (AMD EPYC).", "r²SCAN+SOC single point with band energies (11 atoms, 96 k-points, bands at 15 k-points): 29 s on 16 vCPUs (AMD EPYC).", "Together these used 2.3 vCPU-hours."]}}